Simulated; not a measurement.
{"material": "amorphous Si₅₁B₃₁Al₁₈ oxide", "family": "silicate glasses and oxynitrides", "design": {"base": "Si", "second": "Al", "second_percent": 18, "third": "B", "third_percent": 31, "fourth": null, "fourth_percent": 0, "nitrogen": 0}, "nominal_atomic_percent": {"Al": 6.53, "B": 11.25, "O": 63.7, "Si": 18.51}, "method": "One cell of this glass, which learned potentials quenched from the melt and DFT then relaxed. One cell's values scatter about the glass's. Springs kept the hot anions from pairing. So fast a quench leaves more disorder than a real glass has, and the composition may really crystallise or unmix. VASP then calculated the cells in r²SCAN+rVV10 at one k-point, without spin. A learned potential proposes how the ions follow a strain or a field, and directions in which it slides are pinned. That can leave one cell's modulus a fifth too high. The moduli are Voigt's averages, an upper bound. Neighbours are counted within 1.32 times the cation's usual distance to its three nearest anions, and their means are over the cations. The mean bond length averages each kind of bond's median. The formation energy is from the elements' crystals and molecules, with no correction. The electrons' responses are plain r²SCAN's. The spectrum is of independent electrons on a finer mesh, with the empty bands raised by HSE06's shift. Tauc's line is fitted where α is 30,000 to 200,000 per cm, and no gap is given where it ends well below the cells' lowest transitions. The index is at 633 nm, from ε∞ in a finite field, with that spectrum's dispersion.", "check_against_measurements": {"summary": "Against measurements on dense films and bulk glasses of oxides and oxynitrides, this method's mean error, and its root-mean-square error in a change, were: density 1% low and 5% (45 cases); Young's modulus 18% low and 21% (29 cases); index 1% high and 3% (34 cases); dielectric constant κ 3% low and 37% (76 cases); Tauc gap 13% low and 23% (31 cases, and 1 with no value). Over amorphous materials of all sorts, they were 1% high and 2% for 50 bond lengths, and 1% high and 13% for 53 coordination numbers. No formation energy or thermal conductivity was compared.", "properties": {"density": {"bar": "met", "least_change_taken_as_resolved": "12%"}, "Young's modulus": {"bar": "missed, with an error in a change of 21% (23% among films), against a bar of 11% and 64% for predicting no change", "least_change_taken_as_resolved": "26%"}, "refractive index": {"bar": "missed, with an error in a change of 4.1% among films, against a bar of 3.5% and 19% for predicting no change", "least_change_taken_as_resolved": "7%"}, "dielectric constant κ": {"bar": "missed, with an error in a change of 37% (45% among films), against a bar of 15% and 90% for predicting no change", "least_change_taken_as_resolved": "45%"}, "Tauc gap": {"bar": "missed, with an error in a change of 23%, against a bar of 9% and 39% for predicting no change", "least_change_taken_as_resolved": "26%"}, "mean bond length": {"bar": "missed, with an error in a change of 2.7% among films, against a bar of 2% and 22% for predicting no change", "least_change_taken_as_resolved": "4%"}, "mean coordination number": {"bar": "missed, with an error in a change of 13% (15% among films), against a bar of 10% and 69% for predicting no change", "least_change_taken_as_resolved": "17%"}}}, "atoms_in_the_cell": {"Al": 6, "B": 12, "O": 65, "Si": 19}, "density_g_per_cm3": 2.029, "youngs_modulus_gpa": 52.503, "mean_coordination": 3.676, "mean_bond_length_angstrom": 1.571, "formation_energy_ev_per_atom": -2.851, "static_dielectric_constant": 4.317, "refractive_index": 1.447, "tauc_gap_ev": 7.542, "bulk_modulus_gpa": 33.6, "shear_modulus_gpa": 21.178, "electronic_dielectric_constant": 2.071, "hse06_gap_between_levels_at_gamma_ev": 6.641, "failures": [], "structure_from_the_learned_potential": {"cubic_cell_side_angstrom": 11.497, "positions_angstrom": {"Al": [[5.943, 2.286, 5.277], [3.229, 5.817, 0.204], [6.197, 11.188, 7.114], [11.042, 3.462, 1.656], [0.48, 1.313, 0.442], [2.268, 10.094, 1.472]], "B": [[9.964, 8.022, 1.27], [6.09, 7.007, 0.977], [4.612, 4.75, 6.438], [9.086, 2.764, 8.475], [1.88, 3.768, 4.521], [8.501, 3.335, 6.17], [4.218, 7.183, 2.486], [8.272, 1.0, 5.982], [9.536, 1.131, 2.241], [6.915, 1.402, 2.612], [7.669, 0.901, 9.108], [8.118, 6.591, 2.317]], "O": [[10.144, 10.17, 5.414], [3.956, 7.63, 8.106], [7.718, 11.337, 6.235], [3.898, 5.923, 10.139], [1.356, 2.995, 5.509], [8.609, 5.496, 2.932], [0.657, 1.478, 7.565], [5.126, 3.616, 5.917], [10.225, 2.488, 9.123], [1.97, 9.582, 3.094], [4.459, 4.947, 7.778], [0.454, 0.554, 5.037], [1.555, 6.207, 0.359], [2.755, 0.839, 6.079], [3.823, 10.789, 1.343], [10.068, 10.035, 8.152], [4.654, 6.962, 1.127], [6.752, 7.372, 11.366], [2.522, 3.258, 3.425], [1.465, 9.066, 0.282], [7.888, 2.25, 8.863], [10.463, 5.968, 4.765], [10.862, 4.652, 0.477], [3.382, 4.338, 1.048], [9.528, 1.226, 5.538], [8.501, 9.171, 10.327], [6.748, 6.603, 2.09], [6.537, 0.336, 8.672], [0.798, 11.227, 1.089], [10.391, 1.775, 1.289], [8.226, 1.404, 2.146], [11.424, 5.97, 9.767], [9.151, 3.534, 7.323], [8.319, 8.727, 6.866], [8.661, 3.993, 5.024], [10.605, 3.795, 3.266], [3.626, 1.852, 1.426], [8.78, 6.186, 6.676], [7.55, 2.232, 6.156], [5.289, 9.752, 7.085], [8.7, 0.202, 9.697], [2.538, 7.687, 4.891], [6.551, 2.122, 3.684], [4.306, 8.405, 3.055], [3.675, 10.058, 5.069], [5.261, 0.699, 5.884], [10.55, 7.21, 0.36], [6.062, 8.727, 9.294], [4.203, 5.755, 5.589], [10.083, 0.286, 3.177], [10.808, 10.386, 10.571], [3.592, 6.145, 3.065], [11.258, 5.413, 7.212], [1.029, 3.73, 8.85], [10.768, 7.943, 6.579], [0.778, 1.499, 10.274], [6.271, 7.245, 7.083], [8.851, 7.683, 1.988], [8.023, 7.028, 9.011], [10.454, 9.29, 1.425], [3.993, 0.703, 3.657], [1.804, 5.123, 4.708], [2.064, 5.998, 8.182], [6.006, 0.684, 1.878], [1.183, 2.726, 1.328]], "Si": [[2.741, 3.129, 1.814], [3.077, 8.966, 4.051], [1.281, 1.482, 6.075], [0.684, 5.278, 8.525], [0.074, 9.855, 0.381], [9.621, 4.822, 3.998], [0.33, 2.282, 8.954], [10.438, 0.116, 4.754], [5.347, 8.372, 7.86], [3.867, 0.147, 5.157], [0.039, 5.996, 11.389], [4.392, 0.591, 2.07], [7.331, 8.086, 10.034], [7.843, 7.258, 7.4], [10.368, 6.39, 6.324], [9.84, 9.275, 6.733], [9.477, 10.294, 9.652], [3.62, 6.108, 8.581], [3.018, 6.171, 4.612]]}}, "structure_relaxed_by_dft": {"cubic_cell_side_angstrom": 11.514, "positions_angstrom": {"Al": [[5.944, 2.294, 5.29], [3.238, 5.85, 0.228], [6.175, 11.203, 7.115], [11.067, 3.469, 1.657], [0.475, 1.319, 0.45], [2.27, 10.124, 1.452]], "B": [[9.989, 8.042, 1.261], [6.097, 7.024, 0.974], [4.619, 4.742, 6.488], [9.101, 2.747, 8.467], [1.856, 3.775, 4.522], [8.517, 3.33, 6.158], [4.251, 7.187, 2.516], [8.271, 0.989, 5.987], [9.551, 1.141, 2.265], [6.919, 1.426, 2.627], [7.656, 0.896, 9.095], [8.134, 6.614, 2.323]], "O": [[10.158, 10.175, 5.426], [3.977, 7.629, 8.136], [7.711, 11.35, 6.261], [3.903, 5.933, 10.179], [1.318, 3.01, 5.513], [8.627, 5.523, 2.944], [0.674, 1.479, 7.58], [5.134, 3.618, 5.944], [10.24, 2.472, 9.122], [1.983, 9.591, 3.068], [4.521, 4.953, 7.836], [0.45, 0.551, 5.057], [1.575, 6.276, 0.388], [2.764, 0.877, 6.058], [3.82, 10.828, 1.318], [10.092, 10.032, 8.164], [4.658, 6.972, 1.142], [6.742, 7.389, 11.373], [2.511, 3.237, 3.443], [1.465, 9.1, 0.263], [7.896, 2.244, 8.848], [10.483, 5.958, 4.782], [10.926, 4.677, 0.493], [3.351, 4.373, 1.08], [9.536, 1.207, 5.553], [8.521, 9.169, 10.334], [6.758, 6.632, 2.093], [6.511, 0.343, 8.667], [0.803, 11.254, 1.092], [10.409, 1.78, 1.304], [8.244, 1.427, 2.202], [11.491, 5.992, 9.79], [9.175, 3.518, 7.309], [8.336, 8.726, 6.885], [8.668, 3.995, 5.014], [10.619, 3.799, 3.264], [3.657, 1.886, 1.436], [8.796, 6.182, 6.687], [7.559, 2.231, 6.142], [5.282, 9.757, 7.075], [8.687, 0.18, 9.672], [2.539, 7.697, 4.881], [6.52, 2.148, 3.688], [4.32, 8.42, 3.067], [3.652, 10.082, 5.075], [5.264, 0.698, 5.874], [10.576, 7.235, 0.344], [6.094, 8.744, 9.278], [4.145, 5.742, 5.662], [10.106, 0.285, 3.189], [10.802, 10.427, 10.595], [3.663, 6.141, 3.117], [11.284, 5.421, 7.239], [1.023, 3.73, 8.879], [10.783, 7.94, 6.588], [0.771, 1.503, 10.299], [6.281, 7.254, 7.074], [8.876, 7.691, 1.969], [8.019, 7.02, 9.021], [10.481, 9.312, 1.421], [3.996, 0.685, 3.639], [1.785, 5.136, 4.675], [2.103, 5.966, 8.182], [6.025, 0.686, 1.886], [1.187, 2.721, 1.334]], "Si": [[2.738, 3.138, 1.83], [3.077, 8.983, 4.048], [1.278, 1.495, 6.081], [0.707, 5.281, 8.541], [0.073, 9.888, 0.372], [9.634, 4.826, 3.999], [0.331, 2.277, 8.967], [10.453, 0.105, 4.765], [5.357, 8.382, 7.858], [3.867, 0.154, 5.147], [0.067, 6.03, 11.415], [4.407, 0.601, 2.055], [7.344, 8.091, 10.044], [7.853, 7.253, 7.408], [10.386, 6.383, 6.34], [9.859, 9.274, 6.746], [9.485, 10.303, 9.656], [3.648, 6.108, 8.615], [3.012, 6.173, 4.635]]}}, "run_times": ["melt and quench on the learned potential PET-MAD-S 1.6, 6 runs (99 to 102 atoms): 4,440 to 6,508 s each on 4 vCPUs (AMD EPYC).", "r²SCAN+rVV10 relaxation in VASP, 6 runs (99 to 102 atoms): 203 to 612 s each on 16 vCPUs (Intel Xeon).", "r²SCAN response to a field in VASP, 4 runs (99 to 102 atoms): 686 to 1,611 s each on 16 vCPUs (AMD EPYC, Intel Xeon).", "r²SCAN response to a field in VASP (again, by damped steps, as the Born charges had missed their sum rule), 3 runs (99 to 102 atoms): 1,085 to 1,259 s each on 16 vCPUs (AMD EPYC, Intel Xeon).", "r²SCAN+rVV10 force constants in VASP, 4 runs (99 to 102 atoms): 457 to 504 s each on 16 vCPUs (AMD EPYC, Intel Xeon).", "r²SCAN+rVV10 elastic constants in VASP, 5 runs (99 to 102 atoms): 622 to 1,290 s each on 16 vCPUs (AMD EPYC, Intel Xeon).", "HSE06 levels in VASP, 4 runs (99 to 102 atoms): 102 to 225 s each on 16 vCPUs (AMD EPYC, Intel Xeon).", "r²SCAN optical spectrum in VASP, 4 runs (99 to 102 atoms): 324 to 579 s each on 16 vCPUs (AMD EPYC, Intel Xeon).", "r²SCAN+rVV10 elastic constants in VASP, with no result: 1,101 s on 16 vCPUs (AMD EPYC)."]}